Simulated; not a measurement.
{"formula": "BaAgBiSe3", "space_group": "P2_1/m", "property": "Seebeck coefficient against doping and temperature", "of": {"carriers": "holes"}, "method": {"name": "Boltzmann equation at a constant relaxation time, on HSE06's bands with spin–orbit coupling, as our own script fitted them to its levels and r²SCAN's", "program": "The DFT code and BoltzTraP2 26.3.1", "known_error": "In our tests on 16 doped crystals with gaps under 1 eV in r²SCAN, it missed 66 measured coefficients by 20 μV/K in the median, and nine in ten by under 70. Our checks add no k-points between the lines that a note describes, so a value can occasionally be off by several times what they show, above all where many bands cross near an edge, as in a supercell."}, "notes": ["Each mass is that of one parabolic band with as many holes and the same conductivity or Seebeck coefficient. Those are of the holes alone, and count the undoped crystal's own among them.", "While one sign of carrier conducts, the coefficient depends on how the relaxation time changes with energy, and not on its length. The second set of values has scattering in proportion to the density of states, which in doped crystals missed measurements by more, nearly always falling short, and sometimes had the wrong sign.", "The highest power factor is sought among the dopings of 10¹⁷ to 10²¹ per cm³ that give the coefficient the carriers' own sign, and leave the Fermi level within 0.5 eV of the gap.", "Doping only moves the Fermi level in the static crystal's bands, which is crude at 10²¹ per cm³. Phonon drag and polarons are left out, and whether the crystal can be so doped or so heated isn't calculated.", "The remaining notes are on the crystal's structure and ground state.", "r²SCAN+rVV10 puts Cu's and Ag's filled d levels too high, so such a compound's gap is typically 0.6 to 1.1 eV too narrow, and can close.", "With spin–orbit coupling a gap in r²SCAN+rVV10 is usually too narrow, so it needn't be nearer the real one than the gap without."], "caution": "Some of these results are doubtful; see the notes after them.", "structure": {"cell": {"a": 8.703, "b": 4.304, "c": 9.486, "beta": 105.05}, "sites": [["Ag", "2e", 0.0828, 0.25, 0.0867], ["Ba", "2e", 0.2004, 0.25, 0.7516], ["Bi", "2e", 0.6769, 0.25, 0.6541], ["Se", "2e", 0.1002, 0.25, 0.3778], ["Se", "2e", 0.5547, 0.25, 0.3395], ["Se", "2e", 0.7536, 0.25, 0.9782]], "relaxed_in": "r²SCAN+rVV10", "starting_structure": "a calculated one from the Alexandria database"}, "values": {"net_doping_per_cm3": [1e+18, 1e+19, 1e+20, 1e+21], "seebeck_coefficient_microvolt_per_K": {"300 K": [594, 396, 200, 22], "600 K": [650, 452, 254, 65], "900 K": [322, 484, 292, 108]}, "seebeck_coefficient_with_scattering_by_density_of_states_microvolt_per_K": {"300 K": [577, 379, 186, 21], "600 K": [638, 442, 245, 41], "900 K": [-222, 442, 271, 67]}, "seebeck_coefficient_by_axis_microvolt_per_K": {"best conducting": {"300 K": [598, 400, 204, 16], "600 K": [648, 450, 251, 49], "900 K": [356, 474, 280, 84]}, "second": {"300 K": [561, 362, 161, 99], "600 K": [626, 429, 234, 196], "900 K": [-47, 509, 340, 230]}, "third": {"300 K": [null, null, null, 102], "600 K": [null, null, null, 163], "900 K": [721, 655, 451, 198]}}, "conductivity_over_relaxation_time_1e18_per_ohm_m_s": {"300 K": [0.022, 0.22, 2.1, 14], "600 K": [0.018, 0.18, 1.7, 12], "900 K": [0.021, 0.15, 1.4, 11]}, "conductivity_over_relaxation_time_by_axis_1e18_per_ohm_m_s": {"best conducting": {"300 K": [0.058, 0.58, 5.7, 38], "600 K": [0.048, 0.48, 4.7, 32], "900 K": [0.054, 0.39, 3.8, 27]}, "second": {"300 K": [0.0065, 0.065, 0.58, 1.7], "600 K": [0.004, 0.04, 0.37, 3.0], "900 K": [0.0073, 0.034, 0.33, 3.9]}, "third": {"300 K": [null, null, null, 0.95], "600 K": [null, null, null, 1.6], "900 K": [0.0021, 0.017, 0.17, 2.0]}}, "undoped_seebeck_coefficient_microvolt_per_K": {"600 K": -545, "900 K": -384}, "undoped_seebeck_coefficient_with_scattering_by_density_of_states_microvolt_per_K": {"600 K": -825, "900 K": -560}, "undoped_seebeck_coefficient_by_axis_microvolt_per_K": {"best conducting": {"600 K": -476, "900 K": -349}, "second": {"600 K": -802, "900 K": -553}, "third": {"600 K": null, "900 K": null}}, "undoped_conductivity_over_relaxation_time_1e18_per_ohm_m_s": {"600 K": 0.0006, "900 K": 0.023}, "undoped_conductivity_over_relaxation_time_by_axis_1e18_per_ohm_m_s": {"best conducting": {"600 K": 0.0014, "900 K": 0.054}, "second": {"600 K": 0.00039, "900 K": 0.015}, "third": {"600 K": null, "900 K": 0.0011}}, "undoped_carriers_of_each_sign_per_cm3": {"600 K": 6700000000000000.0, "900 K": 3e+17}, "fermi_level_below_the_valence_band_top_eV": {"300 K": [-0.12, -0.06, 0.0, 0.15], "600 K": [-0.29, -0.17, -0.05, 0.15], "900 K": [-0.48, -0.3, -0.12, 0.12]}, "conductivity_mass_in_electron_masses": {"300 K": [1.3, 1.3, 1.4, 2.1], "600 K": [1.6, 1.6, 1.6, 2.3], "900 K": [1.9, 1.9, 2.0, 2.6]}, "seebeck_mass_in_electron_masses": {"300 K": [2.2, 2.2, 2.1, 0.73], "600 K": [1.7, 1.7, 1.6, 1.1], "900 K": [1.5, 1.5, 1.5, 1.3]}, "highest_power_factor_over_relaxation_time_1e10_W_per_m_K2_s": {"300 K": 8.5, "600 K": 13, "900 K": 16}, "doping_at_that_power_factor_per_cm3": {"300 K": 1e+20, "600 K": 2e+20, "900 K": 4e+20}, "seebeck_coefficient_at_that_power_factor_microvolt_per_K": {"300 K": 175, "600 K": 184, "900 K": 182}, "gap_of_these_bands_eV": 1.0}, "ground_state": {"method": "r²SCAN+rVV10", "program": "dft", "energy_above_hull_meV_per_atom": 8, "magnetic_order": "none"}, "notes_on_the_results": {"notes": ["The bands are r²SCAN's, corrected by a fit to HSE06's own levels at 36 k-points. Near the edges the fit misses a point that is left out of it by about 2 meV, on average.", "The bands have a gap of 1.00 eV, against a gap of 0.64 eV in r²SCAN with spin–orbit coupling. HSE06 was made self-consistent on a thin k-mesh, which can widen a narrow gap by about 0.05 eV.", "Within 0.3 eV of their top, the valence bands have maxima at Γ (one valley) and at a point near k = (0.33, 0, −0.58) (2 valleys, 0.28 eV lower). Here k is in the reciprocal axes of the conventional cell. Valleys with a barrier of under 15 meV between them count as one. Where two bands cross, the interpolation can make the crossing look like a valley.", "The sums count the calculated bands' states within 1.2 eV of the band edges, with BoltzTraP2's limit on the Fermi function's argument (fd._FD_XMAX) set to 60. For the second set, our script finds the mean squared velocity at each energy in bins of 0.005 meV, on up to eight randomly shifted k-meshes.", "BoltzTraP2 interpolated the bands from 1,111 k-points that symmetry leaves distinct, and misses further points near the edges by about 1 meV. The crystal's lattice planes lie up to 9.2 Å apart, so each k-point near a band edge was put on a line of 16 across the zone, at right angles to those planes. As a check, the sums were repeated with lines of half as many, and with a Fourier series that is smoother from one line to the next, each time with other random shifts. That changes the given tables of Seebeck coefficients and conductivities by 5% or less, with a coefficient's size taken as at least 86 μV/K and at most 500. Any that it changes by over 5%, or doesn't give, is null, as is an axis's coefficient wherever its conductivity is. So is any mass or power factor that rests on one, or itself changes by over 10%, or whose best doping isn't settled. The values along an axis are null wherever it conducts under 2% as well as the best, since the fit's errors of a few meV can exceed the bands' own dispersion along it.", "The undoped crystal's own electrons and holes change the coefficient by 10 μV/K or more up to 10¹⁸ per cm³ at 900 K, and the second set's often at heavier doping and lower temperature too. Those values hang on the gap, and on giving electrons and holes the same relaxation time.", "The undoped values hang on the gap, and the coefficient above all on the assumption that electrons and holes have the same relaxation time. At 600 K they hold only for a perfect crystal, since a real one's defects can outnumber so few carriers. At 300 K so few carriers cross the gap that they aren't given.", "The values without an axis are for grains of all orientations side by side. In so low a symmetry the axes are the conductivity's principal ones, which are found anew at each doping and temperature. It can conduct under 5% as well along the second and along the third as it does at best, so the coefficient there is of little use, and a few carriers of the other sign can set it."]}, "run_times": {"this_property": ["r²SCAN single point, 2 runs (12 atoms): 16 s (30 k-points) and 25 s (120 k-points) on 4 vCPUs (AMD EPYC).", "r²SCAN single point with band energies (12 atoms, 30 k-points, bands at 73 k-points): 14 s on 16 vCPUs (AMD EPYC).", "r²SCAN single point with band energies (12 atoms, 30 k-points, bands at 45 k-points): 26 s on 4 vCPUs (AMD EPYC).", "r²SCAN+SOC single point with band energies, 9 runs (12 atoms, 30 k-points): from 12 s (bands at 6 k-points) to 52 s (bands at 76 k-points) on 16 vCPUs, summing to 5.4 min.", "Gaussian-process model of a hybrid's correction to the bands, 3 runs: 2 s each on 4 vCPUs (AMD EPYC), summing to 6 s.", "HSE06+SOC single point with band energies, 3 runs (12 atoms, 12 k-points, light settings): from 85 s (bands at 12 k-points) to 2.5 min (bands at 9 k-points) on 32 vCPUs, summing to 5.4 min.", "r²SCAN+SOC single point with band energies, 9 runs (12 atoms, 30 k-points): from 81 s to 2.9 min (both of those: bands at 82 k-points) on 16 vCPUs (Intel Xeon), summing to 19 min.", "BoltzTraP2, band interpolation and Boltzmann transport, 3 runs (12 atoms, 9 bands): from 59 s (629 irreducible k-points) to 1.7 min (1,111 irreducible k-points) on 4 vCPUs (AMD EPYC), summing to 3.7 min.", "BoltzTraP2, band interpolation and search for valleys (12 atoms, 9 bands, 380 irreducible k-points): 26 s on 4 vCPUs (AMD EPYC).", "Together these used 9.9 vCPU-hours."]}}